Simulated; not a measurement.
{"formula": "PdGeS3", "space_group": "C2/m", "property": "point defect", "of": {"defect": "N on S's site", "site": ["S", "4i", 0.1289, 0, 0.9679]}, "method": {"name": "HSE06 supercell at one k-point, with the atoms held where r²SCAN+rVV10 left them after a search in PBEsol, and corrected for its size", "program": "VASP 6.6.1, with our DFT code for the band gap and the permittivities, and pydefect 0.10.1 for the correction", "known_error": "Only two deep acceptors' levels were checked, which were 0.06 and 0.13 eV deeper than measured."}, "notes": ["Only the nearest neighbours are listed, so longer bonds may be left out.", "The remaining notes are on the crystal's structure and ground state.", "The gap in r²SCAN+rVV10 is typically 20 to 30% too narrow, by our tests."], "values": {"host_band_gap_eV": 2.23, "stable_charges": [0, -1], "transition_levels": [{"charges": "0/-1", "above_valence_band_eV": 0.94, "below_conduction_band_eV": 1.28}]}, "structure": {"cell": {"a": 14.185, "b": 3.462, "c": 9.102, "beta": 106.76}, "sites": [["Pd", "4i", 0.1137, 0, 0.4724], ["Ge", "4i", 0.4145, 0, 0.1917], ["S", "4i", 0.1289, 0, 0.9679], ["S", "4i", 0.3227, 0, 0.3543], ["S", "4i", 0.4221, 0, 0.7073]], "relaxed_in": "r²SCAN+rVV10", "starting_structure": "a calculated one from the Materials Project"}, "ground_state": {"method": "r²SCAN+rVV10", "program": "our DFT code", "energy_above_hull_meV_per_atom": 0, "magnetic_order": "none"}, "notes_on_the_results": {"notes": ["Charges from +1 to −1 were calculated, in a supercell of 50 atoms whose images lie 9.9 Å apart. There, at one mean-value k-point, away from Γ, VASP relaxed ten defect structures with PBEsol, and then, with r²SCAN+rVV10, the best at each charge that the defect held. A relaxation stops, often at its first step in the second functional, once it is predicted to gain under 4 meV more in the first or 8 meV in the second, and that gain is counted. One that runs out of steps may have up to 50 meV left. The size correction (after Kumagai and Oba) uses a static permittivity of 5.9 to 11.2 by axis. Of three sites it is on the one that is lowest at a charge of −1, by 0.34 and 0.41 eV in PBEsol. Its other charges were started only there, and on another site its levels may differ.", "VASP then ran HSE06 on three of the defect's structures and on the perfect cell, with the atoms held. Those are the states that were stable in r²SCAN or might become so, and the hybrid hasn't tested any other charge. The valence-band top is the perfect cell's highest level, moved by r²SCAN's step from its k-point to the true top, and the gap of 2.2 eV is HSE06's by our DFT code.", "As the Fermi level rises through the gap, the defect's charge goes from 0 to −1. (0/−1) lies 0.94 eV above the valence-band top and 1.28 eV below the conduction-band bottom. No positive state was found to be stable in the gap.", "Counting from the valence-band top, the study from r²SCAN+rVV10's energies, in the same gap, has (0/−1) at 0.94 eV.", "At a charge of −1, it has 2 Ge at 1.80 Å, where S had 2 Ge at 2.23 Å, and lies 0.4 Å off the site. At a charge of 0, with one unpaired electron and 77% of the atoms' spin on one N, it has 2 Ge at 1.87 Å, where S had 2 Ge at 2.23 Å, and lies 0.5 Å off the site."]}, "run_times": {"this_property": ["Our DFT code, r²SCAN single point, 2 runs (10 atoms): 12 s (60 k-points) and 22 s (225 k-points) on 4 vCPUs (AMD EPYC).", "Our DFT code, r²SCAN single point with band energies (10 atoms, 60 k-points, bands at 104 k-points): 7 s on 16 vCPUs (AMD EPYC).", "Our DFT code, r²SCAN single point with band energies, 3 runs (10 atoms): from 9 s (96 k-points, bands at 4 k-points) to 12 s (60 k-points, bands at 52 k-points) on 4 vCPUs (AMD EPYC), summing to 33 s.", "Our DFT code, HSE06 single point with band energies (10 atoms, 81 k-points, bands at 5 k-points): 1.8 min on 16 vCPUs (AMD EPYC).", "Our DFT code, r²SCAN DFPT Γ-point phonons, permittivity and Born charges with their ground state (10 atoms, 81 k-points, 192-point k-mesh for the density and further k-points of its own for the field's response): 65 s on 16 vCPUs (AMD EPYC).", "pydefect, finite-size charge corrections, 17 runs: 2 to 5 s each on 4 vCPUs, summing to 52 s.", "Its runs, timed or not, include those on the perfect crystal, and the semilocal search for the defect's structures."]}}